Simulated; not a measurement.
{"formula": "PdTi2S6", "space_group": "P-1", "property": "lattice thermal conductivity", "of": {"temperature_K": 300}, "method": {"name": "the phonons' Boltzmann equation with three-phonon, four-phonon and isotope scattering, and wave-like tunnelling between branches, on forces from r²SCAN+rVV10", "program": "The DFT code, phono3py 4.13 and FourPhonon 1.3, with our own scripts for the force constants", "known_error": "In our test of r²SCAN+rVV10 near 300 K on 14 crystals of layers or chains, and none of molecules, it was typically a factor of 1.4 from the measured value, and mostly too high."}, "notes": ["The crystal is taken as perfectly ordered, and any mixing of its elements on one kind of site, as in a solid solution, would usually lower the conductivity, and greatly if their masses differ widely.", "The conductivity is a mean over directions, for the perfect lattice as it is at 0 K, whether or not that survives to this temperature.", "The force constants were fitted to the forces in 158 randomly displaced supercells, with Born charges found by perturbation theory with r²SCAN.", "Across weak bonds the value is the least sure: in three layered crystals, other random supercells moved it by 11 to 24%, and the ratio of the best direction to the worst by up to 37%.", "The strongest bonds set the cubic forces' share, which says little of a loosely held atom.", "The carriers' medians are weighted by the heat that each mode carries, and that of the free path needn't be the product of the other two. These medians follow whichever modes still carry the heat, so more scattering can raise them.", "The carriers' speed along a direction is only its part that way, and the figures that name no direction are of the mean.", "Branches are counted from the lowest at each wavevector.", "The phonons' mesh has 1,197 wavevectors, and a listed mode's share of the heat is that of all its equivalent wavevectors together. The modes nearest Γ also stand for the longer waves that the mesh misses, so their shares, and those of the lowest frequencies, depend on the mesh.", "Tunnelling between branches is in the conductivity, and is left out of the shares of the heat and of the medians.", "An element's sites are numbered in the order in which the structure lists them.", "Wavevectors q are in the reciprocal axes of the conventional cell."], "caution": "The crystal's structure or ground state is in some doubt; see the notes after the results.", "values": {"conductivity_W_per_m_K": 7.9, "conductivity_by_axis_W_per_m_K": {"a": 16, "b": 2.7, "c": 5.9}, "principal_conductivities_W_per_m_K": [1.6, 5.6, 16], "isotopically_pure_conductivity_W_per_m_K": 8.0, "conductivity_in_100_nm_grains_W_per_m_K": 5.4, "conductivity_by_axis_within_one_100_nm_grain_W_per_m_K": {"a": 12, "b": 1.6, "c": 4.0}, "frequency_below_which_heat_is_carried_in_100_nm_grains_cm-1": {"50%": 89, "90%": 218}, "percent_of_heat_by_the_lowest_three_branches_in_100_nm_grains": 44, "lattice_thermal_diffusivity_mm2_per_s": 4.2, "isochoric_heat_capacity_MJ_per_m3_K": 1.88, "heat_carriers": {"median_free_path_nm": 30, "median_speed_km_per_s": 2.8, "median_lifetime_ps": 9.9, "percent_of_heat_capacity_that_carries_half_the_heat": 2.4}, "heat_carriers_along_the_best_direction": {"median_speed_km_per_s": 3.0, "median_lifetime_ps": 7.8, "percent_of_heat_capacity_that_carries_half_the_heat": 2.1}, "heat_carriers_along_the_worst_direction": {"median_speed_km_per_s": 1.4, "median_lifetime_ps": 40, "percent_of_heat_capacity_that_carries_half_the_heat": 0.14}, "frequency_below_which_heat_is_carried_cm-1": {"50%": 64, "90%": 201}, "percent_of_heat_by_frequency_cm-1": {"0 to 25": 9, "25 to 50": 31, "50 to 75": 17, "75 to 100": 11, "100 to 125": 7, "125 to 150": 7, "150 to 175": 4, "175 to 200": 4, "200 to 225": 5, "225 to 250": 1, "over 250": 4}, "percent_of_heat_by_branch": {"1": 16, "2": 19, "3": 22, "4": 5, "5": 10, "6": 4, "7 to 27": 24}, "modes_that_carry_the_most_heat": [{"branch": 3, "at": "q = (1/19, 0, 0)", "equivalent_wavevectors": 2, "frequency_cm-1": 38, "speed_km_per_s": 6.3, "lifetime_ps": 65, "percent_of_heat": 2.5}, {"branch": 3, "at": "q = (1/19, −1/9, 0)", "equivalent_wavevectors": 2, "frequency_cm-1": 38, "speed_km_per_s": 6.1, "lifetime_ps": 60, "percent_of_heat": 2.4}, {"branch": 3, "at": "q = (1/19, 0, −1/7)", "equivalent_wavevectors": 2, "frequency_cm-1": 40, "speed_km_per_s": 5.7, "lifetime_ps": 44, "percent_of_heat": 1.3}, {"branch": 3, "at": "q = (1/19, 1/9, −1/7)", "equivalent_wavevectors": 2, "frequency_cm-1": 41, "speed_km_per_s": 5.5, "lifetime_ps": 52, "percent_of_heat": 1.2}, {"branch": 1, "at": "q = (0, 1/9, 0)", "equivalent_wavevectors": 2, "frequency_cm-1": 12, "speed_km_per_s": 2.3, "lifetime_ps": 170, "percent_of_heat": 1.1}, {"branch": 3, "at": "q = (1/19, 1/9, 0)", "equivalent_wavevectors": 2, "frequency_cm-1": 42, "speed_km_per_s": 5.4, "lifetime_ps": 46, "percent_of_heat": 1.0}, {"branch": 3, "at": "q = (0, 1/9, 0)", "equivalent_wavevectors": 2, "frequency_cm-1": 19, "speed_km_per_s": 2.7, "lifetime_ps": 110, "percent_of_heat": 0.9}, {"branch": 3, "at": "q = (0, 1/9, −1/7)", "equivalent_wavevectors": 2, "frequency_cm-1": 32, "speed_km_per_s": 5.2, "lifetime_ps": 28, "percent_of_heat": 0.8}], "heat_capacity_weighted_anharmonic_linewidth_percent_of_frequency": 1.6, "cubic_forces_at_classical_thermal_displacements_percent_of_harmonic": 17, "four_phonon_percent_of_heat_carrying_phonons_scattering": 7, "tunnelling_percent_of_conductivity": 2}, "structure": {"cell": {"a": 3.252, "b": 5.92, "c": 9.701, "alpha": 101.96, "beta": 97.04, "gamma": 104.46}, "sites": [["Pd", "1a", 0, 0, 0], ["Ti", "2i", 0.434, 0.0582, 0.7274], ["S", "2i", 0.0368, 0.8335, 0.4494], ["S", "2i", 0.1082, 0.3062, 0.8809], ["S", "2i", 0.1766, 0.2362, 0.2373]], "relaxed_in": "r²SCAN+rVV10", "starting_structure": "a calculated one from the Alexandria database"}, "ground_state": {"method": "r²SCAN+rVV10", "program": "dft", "energy_above_hull_meV_per_atom": 121, "magnetic_order": "none"}, "notes_on_the_results": {"notes": ["The direction of the lowest principal value lies along the normal to a and c.", "The conductivity would be 8% higher without four-phonon scattering, and 6% lower in the relaxation-time approximation.", "Our own correction for the longest sound waves, which phono3py's mesh samples poorly, gives 8% of the conductivity.", "The grains' walls are taken to scatter every phonon. The conductivity in grains includes 0.18 W/(m K) of tunnelling, which was calculated again with the walls' scattering added to the modes' widths. The values by axis within one grain include tunnelling.", "By the fitted force constants, the lowest optical mode at Γ is 82 cm⁻¹, moving the atoms mostly along a, with 59% of its kinetic energy on S (32% on S3 and 24% on S2) and 41% on Ti; and the lowest mode of the waves that double the cell, at q = (0, 0, 1/2), is 33 cm⁻¹, moving the atoms mostly along b, with 43% of its kinetic energy on Pd, 39% on S (20% on S2 and 18% on S3) and 17% on Ti. Under 40 cm⁻¹ the fit can be off by tens of cm⁻¹, and can hide a weak instability. A mode can be low because its atoms are heavy, so these shares needn't show which atom is held most loosely.", "A separate calculation of its harmonic spectrum, by frozen waves, found no imaginary mode at its own wavevectors.", "The remaining notes are on the crystal's structure and ground state.", "At its size, the gap in r²SCAN+rVV10 is typically 20 to 40% too narrow, by our tests, and can be under half the real one."]}, "run_times": {"this_property": ["Drawing of randomly displaced supercells: 1 s on 4 vCPUs (AMD EPYC).", "r²SCAN+rVV10 single point, 128 runs: from 6 s (45 atoms, 5 k-points) to 38 s (45 atoms, 3×3×3 k-mesh) on 16 vCPUs, summing to 27 min.", "r²SCAN+rVV10 single point, 34 runs (27 atoms): from 11 s (10 k-points) to 24 s (12 k-points) on 4 vCPUs (Intel Xeon), summing to 9.5 min.", "r²SCAN DFPT permittivity and Born charges with their ground state (9 atoms, 240 k-points, further k-points of its own for the field's response): 1.8 min on 16 vCPUs (Intel Xeon).", "phono3py and FourPhonon, phonon Boltzmann transport with three-phonon scattering and randomly sampled four-phonon processes, after a fit of force constants to given forces (9 atoms, 1,197 three-phonon q-points): 9.6 min on 16 vCPUs (Intel Xeon).", "Together these used 11 vCPU-hours."]}}